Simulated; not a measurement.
{"property": "capture of carriers at a defect's level", "host": "orthorhombic Si₂N₂O", "formula": "Si2N2O", "space_group": "Cmc2_1", "defect": "F on a site of O", "symbol": "F_O", "level": "(0/-1)", "method": "Every value is calculated by DFT, and not measured, in our plane-wave PAW DFT code. Each is under its method's name: the screened hybrid HSE06; DD-r²SCAN, which is r²SCAN with a share of 1/ε∞ = 0.311 of unscreened exact exchange; the middle-range hybrid HISS; or plain r²SCAN, whose gap is too narrow. The cell has 160 sites, on r²SCAN's lattice, with one mean-value k-point and smooth cutoffs centred on 510 eV (HSE06 and HISS) and 570 eV (DD-r²SCAN and r²SCAN). Each charge's start came from a search of many sites, shapes and spins in r²SCAN and HSE06, on an earlier build. HSE06 relaxed those starts. To find two states that a downhill path joins, one charge's structure is then given the other charge and relaxed. Each method relaxed both states at those spins, and followed each along the line through the minima, with closed shells kept unpolarised. Lower electronic states were searched for at both minima's structures, and not at the other points. The points take a looser SCF tolerance than the default, which moved a test's energy by under 0.2 meV. Where the carrier leaves its orbital on the defect, the difference of the two curves is extended as a straight line. Levels have Kumagai and Oba's correction (Phys. Rev. B 89, 195205), and count from that method's own band edges. The ions beyond the cell are added, as a second vibration that a point charge displaces, to the relaxation energies, Huang–Rhys factors, light, barriers and cross-sections. Cross-sections follow Alkauskas, Yan and Van de Walle (Phys. Rev. B 90, 075202), on each method's anharmonic curves. All take HSE06's electron–phonon coupling with the bands within 26 meV of the edge, uncorrected for the cell's charge, and a point charge's Sommerfeld factor at HSE06's harmonic mean mass. That analysis is by our own code. There is no spin–orbit coupling, dispersion term, vibrational entropy or narrowing of the gap by vibrations.", "lab_check": {"result": "This kind missed most of the marks that were set before it was compared with measurements. Only its levels passed. The figures are HSE06's, mostly for Si, Ge and GaN, and no gate oxide or silicon nitride was checked.", "levels": "Passed in HSE06 and DD-r²SCAN, and missed in the other two. 55 of 57 were found, and missed by 0.13 eV on average (10% of the gap), and by up to 0.67. DD-r²SCAN's missed by 0.13, HISS's by 0.18 and r²SCAN's by 0.28. Differences within a host missed by 0.14 eV, which is 90% of their mean size, though those over 0.2 eV had the right sign in 93% of pairs. The only three in oxides (Ga₂O₃ and ZnO) were all about 0.4 eV too shallow (34 to 71% of their depth). HSE06's gaps of GaN and AlN are 8% too narrow, and the other hybrids' 5 to 16% too wide. Oxides' gaps may be further off.", "relaxation_energies": "Missed. 20 were too large by 0.17 eV on average (53% of the measured mean), as an offset and not a factor, and the other hybrids' were larger still. In GaN about 0.07 eV of that comes from how the measured ones are defined. Changes within a host were good to 28%, and those over 0.1 eV had the right sign in 96% of pairs. Ten phonon energies were 37% too low, largely as they leave out the ions beyond the cell.", "light": "Missed. All 16 energies were too low, by 0.45 eV on average (17%; DD-r²SCAN's missed by 12% and HISS's by 11%) and by up to 1.3 in ZnO, though changes over 0.2 eV within a host all had the right sign. Ten widths in GaN were within 11% on average, but their order was unreliable.", "cross_sections": "Missed badly. 30 of 44 got a value. The 16 that release under three times their relaxation energy were off by a median factor of 10, and by up to 10⁵. The other 14 were off by a median factor of about 6,000, and by up to 10¹⁰ or more, nearly all too low, as were all 7 at attractive centres.", "barriers": "Missed. The cross-sections' own had a value for only 11, which missed by 0.02 eV on average, or as much as their size. Of the 16 classical barriers on the curves, 8 were under 0.1 eV, and the rest were 0.12 to 2.3 eV. So a high barrier or a small cross-section here doesn't show that the real capture is slow."}, "known_error": "A random sample, of 69 levels of 25 defects, was repeated in HSE06 in a cell about twice as large, at one k-point. In gaps over 2 eV the levels moved by 0.3% of the gap on average, the relaxation energies by 1.5% of their mean and the barriers by 5% of theirs. In narrower gaps those were 1.3%, 7% and 27%, the last mostly in a few cases. Cross-sections typically moved under twofold, but at worst by over 10⁵ (in Ge). By the later, fuller set of those repeats, about one in nine distances between the minima, and one in seven Huang–Rhys factors, moved by 10% or more. Searching 26 crossings in all coordinates changed their barriers by about 20% of their mean, and lowered 5 by over 0.1 eV. In a small cell, VASP's HSE06 repeated 172 sums of the two relaxation energies to 0.3% of their mean in the wider gaps, and to 0.5% in the narrower. In one more it ended in another electronic state, and was 55% higher. A barrier that rests on an extended curve is rough. Searching 61 defects again, with three times the random moves, found a lower state at 7 of their 183 stable charges (4%).", "definitions": "Q is the mass-weighted distance along the straight line from the higher charge's minimum (x = 0) to the lower's (x = 1). A charge's relaxation energy is its energy at the other's structure above its own minimum. Its phonon energy is from the cell's curvature along Q about that minimum, and its Huang–Rhys factor counts the phonons in its relaxation. A barrier on the curves is the least classical energy at which the two states meet, with the carrier at its band's edge. Tunnelling or a crossing off the line can make a real activation energy far lower, and a repulsive centre's field adds to it. Marcus's is (released − λ)²/4λ, for the mean relaxation energy λ, where the two are within twofold. A capture is inverted if it releases more than the final charge's relaxation energy. Light's energies are vertical ones, between the level and that band's edge. They're given where they lie in the gap and both charges keep the carrier on the defect, and don't show that it glows. A width is at half height, for a Gaussian. It takes one vibration along the line for all those in the cell, and so is narrower than they would give wherever soft and stiff ones both take part. A cross-section is for direct capture by many phonons alone, into one final structure, and is the coefficient over √(3kT/m), with the density-of-states mass. It leaves out capture through excited or hydrogen-like states, other vibrations, Auger capture and light, so a real one can be far larger. The carrier is taken to be in its band, though many oxides trap holes by themselves. A host's atom between the sites, with an empty site beside it, has sometimes just swung aside by about 1 Å, with its bonds whole. A small v is a vacancy.", "notes_with_values_in_HSE06_unless_they_name_another_method": ["Some of these results are doubtful; see the notes after them."], "band_gap_eV": {"HSE06": 6.6, "DD-r²SCAN": 8.05, "HISS": 7.43, "r²SCAN": 5.63}, "level_above_valence_band_eV": {"HSE06": 4.57, "DD-r²SCAN": 5.6, "HISS": 5.22, "r²SCAN": 4.0}, "distance_between_the_minima_u½Å": {"HSE06": 2.59, "DD-r²SCAN": 2.53, "HISS": 2.56, "r²SCAN": 2.59}, "longest_move_of_an_atom_Å": {"HSE06": 0.41, "DD-r²SCAN": 0.4, "HISS": 0.41, "r²SCAN": 0.4}, "part_of_each_relaxation_energy_from_ions_beyond_the_cell_eV": 0.24, "states": [{"charge": 0, "net_spin_μB": 1, "structure_in_HSE06": "One Si lies between the sites, with 3 N at 1.72 to 1.74 Å. One F lies on a 2-fold site of O, with 1 Si at 1.59 Å. A 4-fold site of Si is empty, 1.15 Å from the Si and 1.78 Å from the F. Those two atoms are 2.92 Å apart.", "relaxation_energy_eV": {"HSE06": 1.43, "DD-r²SCAN": 1.48, "HISS": 1.5, "r²SCAN": 1.4}, "phonon_energy_meV": {"HSE06": 38, "DD-r²SCAN": 40, "HISS": 40, "r²SCAN": 38}, "Huang_Rhys_factor": {"HSE06": 33.0, "DD-r²SCAN": 33.0, "HISS": 34.0, "r²SCAN": 33.0}}, {"charge": -1, "net_spin_μB": 0, "structure_in_HSE06": "One Si lies between the sites, with 3 N at 1.82 to 1.87 Å. A 4-fold site of Si is empty, 1.56 Å from the Si and 1.78 Å from the F. Those two atoms are 3.34 Å apart.", "relaxation_energy_eV": {"HSE06": 1.45, "DD-r²SCAN": 1.5, "HISS": 1.52, "r²SCAN": 1.39}, "phonon_energy_meV": {"HSE06": 39, "DD-r²SCAN": 41, "HISS": 41, "r²SCAN": 39}, "Huang_Rhys_factor": {"HSE06": 32.0, "DD-r²SCAN": 32.0, "HISS": 33.0, "r²SCAN": 31.0}}], "electron_capture": {"reaction": "F_O(0) + e⁻ → F_O(-1)", "centre": "neutral", "energy_released_eV": {"HSE06": 2.02, "DD-r²SCAN": 2.44, "HISS": 2.21, "r²SCAN": 1.63}, "barrier_on_the_curves_eV": {"HSE06": 0.06, "HISS": 0.08, "r²SCAN": 0.01}, "Marcus's_barrier_eV": {"HSE06": 0.06, "DD-r²SCAN": 0.15, "HISS": 0.08, "r²SCAN": 0.01}, "emitted_light_eV": {"HSE06": 0.58, "DD-r²SCAN": 0.94, "HISS": 0.69, "r²SCAN": 0.24}, "its_width_at_0_K_eV": {"DD-r²SCAN": 0.66}, "absorbed_light_that_frees_the_carrier_eV": {"HSE06": 3.45, "DD-r²SCAN": 3.92, "HISS": 3.71, "r²SCAN": 3.02}, "direct_multiphonon_cross_section_at_300_K_cm²": {"HSE06": 1.2e-14, "DD-r²SCAN": 1.3e-15, "HISS": 7.4e-15, "r²SCAN": 4e-14}, "its_range_among_the_hybrids_in_decades": 1.0, "in_HSE06": {"coupling_eV_per_u½Å": 0.073, "coupling_taken_at": "F_O(-1)", "Sommerfeld_factor_at_300_K": 1.0, "coefficient_at_300_K_cm³_per_s": 2.1e-07, "cross_section_cm²": {"150 K": 1.3e-14, "450 K": 1.3e-14}, "its_activation_energy_near_300_K_eV": 0.0}}, "hole_capture": {"reaction": "F_O(-1) + h⁺ → F_O(0)", "centre": "attractive", "energy_released_eV": {"HSE06": 4.57, "DD-r²SCAN": 5.6, "HISS": 5.22, "r²SCAN": 4.0}, "barrier_rests_on_an_extended_curve_in": "HSE06", "barrier_on_the_curves_eV": {"DD-r²SCAN": "over 2.5", "HISS": "over 2.5"}, "Marcus's_barrier_eV": {"HSE06": 1.71, "DD-r²SCAN": "over 2.5", "HISS": 2.27, "r²SCAN": 1.22}, "emitted_light_eV": {"HSE06": 3.14, "DD-r²SCAN": 4.12, "HISS": 3.72, "r²SCAN": 2.6}, "its_width_at_0_K_eV": {"HSE06": 0.64, "DD-r²SCAN": 0.66, "HISS": 0.67, "r²SCAN": 0.64}, "absorbed_light_that_frees_the_carrier_eV": {"HSE06": 6.02, "DD-r²SCAN": 7.1, "HISS": 6.74, "r²SCAN": 5.39}, "doubts_on_the_cross_section": "In HSE06 the capture releases over three times its relaxation energy, where one vibration gives far too little, and other routes usually take over. An attractive centre often captures much faster through its hydrogen-like states.", "direct_multiphonon_cross_section_at_300_K_cm²": {"HSE06": "under 1e-24", "DD-r²SCAN": "under 1e-24", "HISS": "under 1e-24", "r²SCAN": 4.9e-23}, "in_HSE06": {"coupling_eV_per_u½Å": 0.029, "coupling_taken_at": "F_O(0)", "Sommerfeld_factor_at_300_K": 41.0}}, "agreement_between_methods": {"the_level_lies": {"in the gap's upper half": "HSE06, DD-r²SCAN, HISS and r²SCAN"}, "the_lower_barrier_on_the_curves_is": {"the electron's": "HSE06, DD-r²SCAN, HISS and r²SCAN"}, "the_electron's_capture_is": {"inverted": "HSE06, DD-r²SCAN, HISS and r²SCAN"}, "the_hole's_capture_is": {"inverted": "HSE06, DD-r²SCAN, HISS and r²SCAN"}, "range_of_λ_among_the_hybrids_as_percent_of_its_mean": 5}, "atoms_in_HSE06": {"orbital_that_takes_the_carrier": "By Löwdin's projections at x = 0.5 and one k-point, which can make like atoms differ, it has 65% on Si1 (mostly p), 7% on N1 (mostly p), 7% on N3 (mostly p) and 6% on N2 (mostly p), and 1% on the half of the atoms that is furthest from the defect.", "bonds_and_near_distances_that_change_most_Å_from_0_to_-1": ["Si1–N3 1.737 → 1.871", "Si1–N2 1.722 → 1.835", "Si1–N1 1.717 → 1.822", "Si4–N3 1.720 → 1.687", "N3–Si3 1.714 → 1.681", "Si5–N1 1.727 → 1.699"], "columns": "atom | place at x = 0, in Å from the defect's middle | move to x = 1, in Å | moments at x = 0 and 1, in μB | Bader charges likewise", "nearest_atoms": ["Si1 | -1.33 -0.24 -0.14 | -0.41 -0.04 -0.01 | 0.54 0.00 | 2.42 1.70", "F1 | 1.52 0.30 0.21 | 0.01 0.03 0.00 | 0.00 0.00 | -0.89 -0.88", "Si2 | 3.04 -0.06 -0.07 | -0.01 0.01 0.00 | 0.00 0.00 | 3.25 3.24", "N1 | -1.17 1.23 0.73 | -0.01 -0.01 0.00 | 0.08 0.00 | -2.38 -2.39", "N2 | -0.70 -1.61 0.70 | -0.06 0.02 0.00 | 0.07 0.00 | -2.40 -2.40", "N3 | -0.68 -0.20 -1.75 | -0.05 0.00 0.03 | 0.08 0.00 | -2.38 -2.38", "Si3 | -1.50 1.07 -2.55 | 0.02 -0.01 0.01 | 0.02 0.00 | 3.24 3.24", "Si4 | -0.22 -1.70 -2.47 | -0.03 0.04 0.04 | 0.01 0.00 | 3.24 3.23", "Si5 | -1.51 2.72 -0.07 | 0.01 -0.03 0.01 | 0.01 0.00 | 3.24 3.23", "O1 | -3.08 0.79 -2.33 | 0.00 0.07 -0.11 | 0.02 0.00 | -1.70 -1.71", "O2 | -3.10 -2.66 0.20 | 0.00 -0.21 0.05 | 0.03 0.00 | -1.70 -1.71"]}, "curves_in_HSE06": {"columns": "x | Q in u½Å | the cell's energy in eV above its own minimum, of F_O(0) | of F_O(-1). Brackets mark a point that the curve leaves out, as one charge's electrons are changing their state there or before it, and a dash one that wasn't obtained.", "points": ["-1.61 | -4.18 | 2.508 | (5.225)", "-1.14 | -2.97 | 1.375 | (4.262)", "-0.73 | -1.89 | 0.586 | 3.163", "-0.34 | -0.89 | 0.135 | 2.078", "0.00 | 0.00 | 0.000 | 1.205", "0.25 | 0.65 | 0.074 | 0.693", "0.50 | 1.30 | 0.297 | 0.312", "0.75 | 1.95 | 0.670 | 0.078", "1.00 | 2.59 | 1.188 | 0.000", "1.33 | 3.46 | 2.089 | 0.139", "1.70 | 4.40 | 3.295 | 0.592", "2.08 | 5.39 | 4.766 | 1.386", "2.50 | 6.48 | (6.508) | 2.579"]}, "host_crystal": {"primitive_cell_Å": ["0.0000 0.0000 4.8559", "4.4423 2.7505 0.0000", "-4.4423 2.7505 0.0000"], "supercell_matrix": [[-2, 2, 1], [-2, -2, -1], [0, -2, 1]], "nearest_image_Å": 13.5, "means_over_directions_in_r²SCAN": {"optical_permittivity": 3.21, "static_permittivity": 5.98, "mean_longitudinal_optical_phonon_meV": 130}, "masses_of_one_band_and_valley_in_HSE06": {"electron": {"density_of_states": 0.46, "harmonic_mean": 0.46}, "hole": {"density_of_states": 2.3, "harmonic_mean": 2.3}}}, "notes_on_the_results": {"notes_with_values_in_HSE06_unless_they_name_another_method": ["F_O(0) is never the lowest charge (a negative U), by at least 0.63 eV: +1 and -1 are equal at 3.87 eV from the valence band's edge.", "This F_O(-1) lies 1.33 eV above the lowest that was found at that charge, and so is metastable. The level between the two charges' lowest states is at 3.25 eV from the valence band's edge."]}, "run_times": ["HSE06 relaxation and search for lower electronic states in our DFT code, 4 runs (160 atoms): 17 to 26 s each on one H100.", "HSE06 in our DFT code: both charges' relaxations, the points of both curves, and the searches for lower electronic states (160 atoms): 188 s on one H100.", "HSE06 relaxation of the perfect supercell, and band edges in the primitive cell, in our DFT code (160 atoms): 15 s on one H200.", "HSE06 electron–phonon couplings with the band edges in our DFT code (160 atoms): 109 s on one H100.", "DD-r²SCAN in our DFT code: both charges' relaxations, the points of both curves, and the searches for lower electronic states (160 atoms): 251 s on one H100.", "DD-r²SCAN relaxation of the perfect supercell, and band edges in the primitive cell, in our DFT code (160 atoms): 17 s on one H100.", "HISS in our DFT code: both charges' relaxations, the points of both curves, and the searches for lower electronic states (160 atoms): 184 s on one H100.", "HISS relaxation of the perfect supercell, and band edges in the primitive cell, in our DFT code (160 atoms): 36 s on one H200.", "r²SCAN in our DFT code: both charges' relaxations, the points of both curves, and the searches for lower electronic states (160 atoms): 702 s on 32 vCPUs (AMD EPYC 9755).", "r²SCAN relaxation of the perfect supercell, and band edges in the primitive cell, in our DFT code (160 atoms): 16 s on 32 vCPUs (AMD EPYC 9755)."]}